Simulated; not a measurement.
{"formula": "PtS2", "space_group": "P6_3mc", "property": "lattice thermal conductivity", "of": {"temperature_K": 600}, "method": {"name": "the phonons' Boltzmann equation with three-phonon, four-phonon and isotope scattering, and wave-like tunnelling between branches, on forces from r²SCAN+rVV10", "program": "The DFT code, phono3py 4.13 and FourPhonon 1.3, with our own scripts for the force constants", "known_error": "In our test of r²SCAN+rVV10 near 300 K on 14 crystals of layers or chains, and none of molecules, it was typically a factor of 1.4 from the measured value, and mostly too high."}, "notes": ["The conductivity is a mean over directions, for the perfect lattice as it is at 0 K, whether or not that survives to this temperature.", "The force constants were fitted to the forces in 124 randomly displaced supercells, with Born charges found by perturbation theory with r²SCAN.", "Across weak bonds the value is the least sure: in three layered crystals, other random supercells moved it by 11 to 24%, and the ratio of the best direction to the worst by up to 37%.", "The strongest bonds set the cubic forces' share, which says little of a loosely held atom.", "The carriers' medians are weighted by the heat that each mode carries, and that of the free path needn't be the product of the other two. These medians follow whichever modes still carry the heat, so more scattering can raise them.", "The carriers' speed along a direction is only its part that way, and the figures that name no direction are of the mean.", "Branches are counted from the lowest at each wavevector.", "The phonons' mesh has 1,805 wavevectors, and a listed mode's share of the heat is that of all its equivalent wavevectors together. The modes nearest Γ also stand for the longer waves that the mesh misses, so their shares, and those of the lowest frequencies, depend on the mesh.", "The grains' walls are taken to scatter every phonon. The values by axis within one grain include tunnelling.", "An element's sites are numbered in the order in which the structure lists them.", "Wavevectors q are in the reciprocal axes of the conventional cell.", "The values leave out spin–orbit coupling."], "caution": "The crystal's structure or ground state is in some doubt; see the notes after the results.", "values": {"conductivity_W_per_m_K": 42, "conductivity_by_axis_W_per_m_K": {"a": 63, "b": 63, "c": 1.5}, "isotopically_pure_conductivity_W_per_m_K": 43, "conductivity_in_100_nm_grains_W_per_m_K": 20, "conductivity_by_axis_within_one_100_nm_grain_W_per_m_K": {"a": 29, "b": 29, "c": 0.8}, "frequency_below_which_heat_is_carried_in_100_nm_grains_cm-1": {"50%": 91, "90%": 143}, "percent_of_heat_by_the_lowest_three_branches_in_100_nm_grains": 50, "lattice_thermal_diffusivity_mm2_per_s": 20, "isochoric_heat_capacity_MJ_per_m3_K": 2.07, "heat_carriers": {"median_free_path_nm": 120, "median_speed_km_per_s": 3.0, "median_lifetime_ps": 28, "percent_of_heat_capacity_that_carries_half_the_heat": 5.1}, "heat_carriers_along_the_best_direction": {"median_speed_km_per_s": 2.5, "median_lifetime_ps": 28, "percent_of_heat_capacity_that_carries_half_the_heat": 3.2}, "heat_carriers_along_the_worst_direction": {"median_speed_km_per_s": 0.67, "median_lifetime_ps": 37, "percent_of_heat_capacity_that_carries_half_the_heat": 0.47}, "frequency_below_which_heat_is_carried_cm-1": {"50%": 82, "90%": 128}, "percent_of_heat_by_frequency_cm-1": {"0 to 40": 14, "40 to 60": 15, "60 to 80": 18, "80 to 100": 26, "100 to 120": 14, "120 to 140": 7, "140 to 160": 4, "over 160": 3}, "percent_of_heat_by_branch": {"1": 14, "2": 15, "3": 23, "4": 15, "5": 17, "6": 15, "7 to 18": 1}, "modes_that_carry_the_most_heat": [{"branch": 3, "at": "q = (1/19, 0, 0)", "equivalent_wavevectors": 6, "frequency_cm-1": 29, "speed_km_per_s": 5.0, "lifetime_ps": 190, "percent_of_heat": 2.3}, {"branch": 3, "at": "q = (1/19, 0, 1/5)", "equivalent_wavevectors": 12, "frequency_cm-1": 31, "speed_km_per_s": 4.7, "lifetime_ps": 90, "percent_of_heat": 1.9}, {"branch": 5, "at": "q = (1/19, 1/19, 1/5)", "equivalent_wavevectors": 12, "frequency_cm-1": 51, "speed_km_per_s": 4.8, "lifetime_ps": 62, "percent_of_heat": 1.2}, {"branch": 5, "at": "q = (2/19, 1/19, 1/5)", "equivalent_wavevectors": 24, "frequency_cm-1": 76, "speed_km_per_s": 4.5, "lifetime_ps": 26, "percent_of_heat": 0.9}, {"branch": 6, "at": "q = (3/19, 1/19, 1/5)", "equivalent_wavevectors": 24, "frequency_cm-1": 102, "speed_km_per_s": 4.4, "lifetime_ps": 34, "percent_of_heat": 0.9}, {"branch": 5, "at": "q = (2/19, 1/19, 2/5)", "equivalent_wavevectors": 24, "frequency_cm-1": 76, "speed_km_per_s": 4.5, "lifetime_ps": 26, "percent_of_heat": 0.9}, {"branch": 6, "at": "q = (3/19, 1/19, 2/5)", "equivalent_wavevectors": 24, "frequency_cm-1": 101, "speed_km_per_s": 4.4, "lifetime_ps": 32, "percent_of_heat": 0.9}, {"branch": 6, "at": "q = (2/19, 1/19, 2/5)", "equivalent_wavevectors": 24, "frequency_cm-1": 77, "speed_km_per_s": 4.4, "lifetime_ps": 27, "percent_of_heat": 0.9}], "heat_capacity_weighted_anharmonic_linewidth_percent_of_frequency": 0.63, "cubic_forces_at_classical_thermal_displacements_percent_of_harmonic": 17, "four_phonon_percent_of_heat_carrying_phonons_scattering": 11, "tunnelling_percent_of_conductivity": 0}, "structure": {"cell": {"a": 3.538, "c": 10.69}, "sites": [["Pt", "2b", "1/3", "2/3", 0], ["S", "2a", 0, 0, 0.1159], ["S", "2b", "1/3", "2/3", 0.3845]], "relaxed_in": "r²SCAN+rVV10", "starting_structure": "a calculated one from the Open Quantum Materials Database"}, "ground_state": {"method": "r²SCAN+rVV10", "program": "dft", "energy_above_hull_meV_per_atom": 0, "magnetic_order": "none"}, "notes_on_the_results": {"notes": ["The conductivity would be 22% higher without four-phonon scattering, and 23% lower in the relaxation-time approximation. The rise without four-phonon scattering is more than those collisions' share suggests, partly since it rests on modes with little other scattering, which are sampled coarsely.", "Our own correction for the longest sound waves, which phono3py's mesh samples poorly, gives 3% of the conductivity.", "By the fitted force constants, the lowest optical mode at Γ is 28 cm⁻¹, moving the atoms mostly perpendicular to c, with 77% of its kinetic energy on Pt and 23% on S (12% on S1 and 12% on S2); and the lowest mode of the waves that double the cell, at A, is 20 cm⁻¹, moving the atoms mostly perpendicular to c, with 76% of its kinetic energy on Pt and 24% on S (12% on S1 and 12% on S2). Under 40 cm⁻¹ the fit can be off by tens of cm⁻¹, and can hide a weak instability. A mode can be low because its atoms are heavy, so these shares needn't show which atom is held most loosely.", "A separate calculation of its harmonic spectrum, by frozen waves, found no imaginary mode at its own wavevectors.", "The remaining notes are on the crystal's structure and ground state.", "At its size, the gap in r²SCAN+rVV10 is typically 20 to 40% too narrow, by our tests, and can be under half the real one."]}, "run_times": {"this_property": ["Drawing of randomly displaced supercells: 1 s on 4 vCPUs (Intel Xeon).", "r²SCAN+rVV10 single point, 92 runs: from 4 s (24 atoms, 18 k-points) to 11 s (30 atoms, 20 k-points) on 16 vCPUs (AMD EPYC), summing to 12 min.", "r²SCAN+rVV10 single point, 36 runs: from 7 s (18 atoms, 18 k-points) to 17 s (24 atoms, 15 k-points) on 4 vCPUs (AMD EPYC), summing to 6.7 min.", "r²SCAN DFPT permittivity and Born charges with their ground state (6 atoms, 243 k-points, further k-points of its own for the field's response): 25 s on 4 vCPUs (Intel Xeon).", "phono3py and FourPhonon, phonon Boltzmann transport with three-phonon scattering and randomly sampled four-phonon processes, after a fit of force constants to given forces (6 atoms, 1,805 three-phonon q-points): 3.5 min on 16 vCPUs (AMD EPYC).", "Together these used 4.5 vCPU-hours."]}}